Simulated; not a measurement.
{"material": "amorphous SiO₂/largely crystalline HfO₂ with an oxide layer of 50% Sc and 50% Tc", "family": "dipole layers between amorphous silica and largely crystalline hafnia", "design": {"dopant": "Sc", "codopant": "Tc", "share": 50}, "added_cations_1e14_per_cm2": {"Sc": 3.63, "Tc": 3.63}, "method": "Learned potentials made this structure. NEP89 quenched the two films, and PET-MAD relaxed them, and then, with every mass set to 25 u, melted the middle of the stack at 5000 K, held it at 3200 K for 4.5 ps, cooled it to 1400 K in 9 ps and then to 100 K, and relaxed it. r²SCAN at 500 eV (PAW, Γ point, dipole correction) then relaxed it for up to 12 steps, towards 0.12 eV/Å. Atoms tagged 0 stayed where the potentials put them, and those tagged 2 moved as one body. The undoped stacks' and crystalline oxides' values were calculated beforehand in the DFT code, with the same PAW files. A threshold shift is the vacuum step of a blank, which is the same stack with a layer of HfO₂, less this stack's. In trials with Tc alone, no chain of bonds joined the silica to the hafnia in 8 of 11 cells. The shift of such a cell is that of two separate faces with the oxide between them, and not of a bonded gate stack.", "check_against_measurements": "This method missed its check: for six elements, differences between mean shifts were 0.32 V off, where 0.25 was allowed and predicting no change gives 0.44. That supports a large change's direction, and not its size. The other quantities are unchecked. Measured with Sc alone, in other stacks: −0.05 V for a whole film of its oxide, with fixed charge taken out (Adachi et al., ECS Transactions 11(4), 157, 2007). No measured shift was compared for Tc.", "limits": "There is no silicon channel, gate metal or fixed charge, and the layer was put at the interface by hand. The potentials have no explicit long-range electrostatics. PET-MAD's energies favour large dipoles more than r²SCAN's do, so it probably exaggerates differences between layers. The slab's free faces can set its gap. The melt's height is fixed by an assumed volume for each oxide, which the added thickness mostly repeats.", "note": "This is one small glass. Its step scatters from glass to glass by 0.6 to 1.2 V, depending on the layer, so only the mean of many is a prediction. A state's shares are as the DFT code divides it among the atoms, and another division would give other shares.", "zero_of_the_shifts": "The blank only adds HfO₂ to HfO₂, which should shift nothing, yet its vacuum step lies 0.26 ± 0.05 V from that of the stack with no layer, for an unknown cause. So the zero of these shifts is unsure by about that much, and those from the blank were mostly more negative than the measured ones. This layer's mean shift is negative from the blank and positive from the stack with no layer, so the calculation doesn't show which way it moves a threshold.", "threshold_shift_of_all_cells_V": {"mean": -0.241, "standard_error": 0.084, "cells": 105, "mean_from_the_stack_with_no_layer": 0.039}, "r2SCAN": {"vacuum_step_hafnia_less_silica_eV": -1.187, "slab_gap_eV": 0.917, "highest_filled_state_shares": {"O": 0.95, "Si": 0.0, "Hf": 0.05, "Tc": 0.0, "Sc": 0.0}, "lowest_empty_state_shares": {"O": 0.5, "Si": 0.0, "Hf": 0.02, "Tc": 0.48, "Sc": 0.0}, "threshold_shift_V": -0.436, "largest_force_left_eV_per_angstrom": 0.09, "dopants": {"Sc": {"effective_coordination_number": 5.33, "oxygen_bond_angstrom": 2.122, "share_of_its_oxygens_on_Si": 0.0, "share_of_its_oxygens_on_Hf": 0.75}, "Tc": {"effective_coordination_number": 3.97, "oxygen_bond_angstrom": 1.724, "share_of_its_oxygens_on_Si": 0.0, "share_of_its_oxygens_on_Hf": 0.25}}, "Si_O_Si_bridges": 47, "oxygens_on_one_Si": 2, "O_O_bonds": 0}, "structure_from_the_learned_potentials": {"cell_angstrom": [10.5, 10.5, 30.0], "elements": "O Si O Si O O O Si Si Si Si O O O O O O O Si O O O O O O O O Si Si O O O Si Si Si Si O O O O O Si O Si Si O O Si O O O Si Si Si O O Si O O O O O O O O O O Si Si O O Si O O O O Hf O Hf O Hf O O O O O O O Hf O O O O Hf O Hf Hf Hf Hf Hf O O O O O O O O Hf Hf O O O O O O O O Hf Hf O O Hf O Hf O O Hf O Hf O Hf O O Hf O Hf O Hf Hf O Hf O O O O O O O O Tc O Tc Tc O O Sc O Sc O O O O Tc Sc O O O O O Sc O", "tags": "1110001101110111100011001101110100101100111100011110000000010000010000011221121111111212211212212211222212111121112221121222222221121121221211221111111111111111111111111111", "positions_angstrom": [[8.324, 4.351, 11.564], [3.095, 1.714, 13.217], [6.78, 2.806, 9.944], [8.991, 2.382, 6.227], [5.299, 9.043, 7.126], [9.316, 6.219, 5.141], [2.123, 0.512, 12.706], [8.604, 0.162, 11.503], [4.609, 7.704, 7.709], [1.929, 3.377, 11.073], [6.202, 1.519, 13.249], [1.737, 10.255, 10.18], [9.418, 9.768, 7.489], [10.154, 0.616, 11.833], [6.954, 5.584, 9.411], [1.074, 2.687, 17.322], [4.358, 5.166, 9.256], [3.86, 3.095, 8.014], [1.38, 1.75, 6.586], [6.755, 5.609, 5.134], [2.65, 3.175, 12.535], [5.0, 7.513, 9.357], [10.026, 8.776, 5.14], [5.055, 3.831, 5.875], [6.437, 3.015, 12.648], [8.422, 0.817, 10.009], [8.08, 2.36, 7.581], [5.5, 6.003, 9.92], [9.734, 4.999, 11.126], [9.899, 6.521, 11.752], [10.437, 7.407, 7.339], [7.374, 0.617, 12.484], [5.292, 5.45, 5.807], [2.692, 6.386, 6.158], [2.572, 0.843, 9.313], [8.342, 5.941, 8.767], [5.718, 5.133, 11.338], [9.614, 5.325, 9.532], [0.071, 2.704, 6.5], [8.96, 0.892, 5.523], [2.099, 4.372, 9.785], [1.092, 10.319, 11.7], [0.405, 3.909, 11.465], [10.004, 8.091, 11.327], [9.948, 10.167, 5.99], [8.339, 5.241, 7.326], [8.464, 3.611, 5.308], [7.461, 1.623, 8.963], [8.658, 9.01, 11.564], [0.761, 8.771, 12.104], [2.816, 1.836, 14.801], [4.161, 2.634, 6.492], [5.199, 0.071, 7.641], [8.218, 5.172, 5.707], [0.951, 0.298, 5.988], [2.693, 2.35, 5.821], [10.4, 7.28, 5.708], [2.547, 5.174, 7.251], [3.906, 0.121, 8.62], [10.355, 8.365, 9.748], [8.208, 7.57, 8.608], [5.4, 6.366, 7.174], [3.919, 6.022, 5.124], [6.625, 0.3, 8.349], [1.715, 1.569, 8.15], [2.641, 2.04, 10.41], [4.995, 1.237, 6.515], [9.597, 8.398, 8.338], [3.162, 4.442, 8.579], [3.12, 7.67, 7.052], [1.366, 6.71, 5.306], [6.798, 3.841, 11.3], [5.448, 2.896, 21.13], [1.948, 9.816, 24.872], [1.949, 6.318, 24.876], [2.998, 6.47, 20.885], [3.955, 4.614, 20.712], [1.946, 2.816, 24.872], [6.838, 9.785, 19.542], [2.908, 8.357, 18.882], [1.396, 2.828, 19.466], [0.261, 6.196, 21.081], [2.934, 2.825, 20.943], [5.503, 6.228, 21.135], [5.413, 1.132, 19.145], [4.353, 4.568, 22.863], [5.422, 8.071, 19.227], [9.603, 4.574, 22.861], [3.099, 8.067, 24.448], [5.514, 9.839, 21.154], [0.268, 9.839, 21.242], [9.606, 8.066, 22.863], [5.893, 4.56, 16.127], [3.095, 1.066, 24.445], [6.874, 1.069, 23.059], [6.809, 2.734, 19.55], [0.513, 9.816, 23.343], [5.764, 6.318, 23.347], [4.049, 8.196, 20.734], [6.838, 6.39, 19.587], [9.6, 1.073, 22.86], [1.628, 4.568, 23.058], [9.639, 9.82, 24.811], [9.637, 2.82, 24.812], [6.317, 9.783, 17.473], [9.641, 6.318, 24.818], [7.953, 8.065, 19.298], [7.529, 6.445, 14.589], [9.444, 8.073, 20.743], [9.292, 4.532, 20.77], [6.878, 4.569, 23.057], [9.509, 7.294, 16.23], [8.944, 4.583, 16.22], [9.016, 9.632, 17.295], [4.349, 1.068, 22.862], [7.2, 6.318, 24.875], [4.39, 9.819, 24.82], [4.002, 10.489, 16.757], [4.049, 1.135, 20.663], [8.345, 1.068, 24.444], [2.961, 9.912, 20.925], [4.39, 6.315, 24.816], [8.349, 8.067, 24.446], [1.633, 8.067, 23.056], [3.096, 4.566, 24.446], [7.197, 2.82, 24.873], [6.88, 8.066, 23.058], [5.76, 2.819, 23.346], [7.199, 9.816, 24.873], [9.365, 1.009, 20.808], [8.247, 6.329, 21.037], [5.761, 9.817, 23.347], [0.258, 2.859, 21.231], [8.214, 2.788, 21.048], [0.51, 2.818, 23.343], [4.268, 6.383, 17.328], [8.347, 4.568, 24.446], [1.624, 1.067, 23.056], [5.849, 1.117, 16.82], [0.512, 6.319, 23.347], [8.268, 9.76, 21.07], [2.596, 1.493, 16.729], [4.355, 8.073, 22.865], [4.387, 2.817, 24.815], [0.797, 5.671, 14.618], [1.204, 10.308, 16.793], [7.923, 1.001, 19.359], [0.128, 1.079, 19.265], [2.487, 4.611, 19.211], [9.53, 1.492, 15.982], [8.25, 6.197, 16.08], [1.15, 6.134, 17.332], [10.034, 10.343, 16.172], [1.919, 6.043, 15.801], [9.897, 9.583, 14.685], [7.111, 6.515, 17.362], [1.549, 6.526, 19.459], [5.2, 4.514, 18.937], [1.43, 9.9, 19.507], [4.254, 2.706, 17.13], [2.673, 1.184, 18.975], [6.292, 1.321, 14.864], [4.624, 1.233, 12.868], [4.584, 4.628, 17.124], [9.441, 3.046, 17.413], [10.21, 4.045, 19.016], [7.72, 4.58, 19.318], [0.317, 8.16, 19.286], [2.67, 7.53, 15.465], [7.24, 2.492, 17.488], [4.398, 8.621, 17.508], [3.071, 4.653, 15.892]]}, "structure_after_r2SCAN": {"cell_angstrom": [10.5, 10.5, 30.0], "elements": "O Si O Si O O O Si Si Si Si O O O O O O O Si O O O O O O O O Si Si O O O Si Si Si Si O O O O O Si O Si Si O O Si O O O Si Si Si O O Si O O O O O O O O O O Si Si O O Si O O O O Hf O Hf O Hf O O O O O O O Hf O O O O Hf O Hf Hf Hf Hf Hf O O O O O O O O Hf Hf O O O O O O O O Hf Hf O O Hf O Hf O O Hf O Hf O Hf O O Hf O Hf O Hf Hf O Hf O O O O O O O O Tc O Tc Tc O O Sc O Sc O O O O Tc Sc O O O O O Sc O", "tags": "1110001101110111100011001101110100101100111100011110000000010000010000011221121111111212211212212211222212111121112221121222222221121121221211221111111111111111111111111111", "positions_angstrom": [[8.36, 4.43, 11.544], [3.252, 1.772, 13.056], [6.827, 2.823, 9.927], [8.991, 2.382, 6.227], [5.299, 9.043, 7.126], [9.316, 6.219, 5.141], [2.218, 0.569, 12.669], [8.704, 0.2, 11.422], [4.609, 7.704, 7.709], [1.938, 3.402, 11.037], [6.315, 1.599, 13.095], [1.792, 10.24, 10.167], [9.418, 9.768, 7.489], [10.245, 0.662, 11.769], [6.945, 5.55, 9.378], [1.656, 3.022, 17.096], [4.347, 5.152, 9.292], [3.86, 3.095, 8.014], [1.38, 1.75, 6.586], [6.755, 5.609, 5.134], [2.766, 3.242, 12.438], [5.0, 7.515, 9.351], [10.026, 8.776, 5.14], [5.055, 3.831, 5.875], [6.481, 3.113, 12.574], [8.509, 0.824, 9.924], [8.08, 2.36, 7.581], [5.5, 6.017, 9.904], [9.781, 5.044, 11.112], [9.987, 6.557, 11.736], [10.437, 7.407, 7.339], [7.469, 0.691, 12.353], [5.292, 5.45, 5.807], [2.692, 6.386, 6.158], [2.582, 0.845, 9.295], [8.342, 5.941, 8.767], [5.754, 5.219, 11.338], [9.633, 5.354, 9.521], [0.071, 2.704, 6.5], [8.96, 0.892, 5.523], [2.066, 4.379, 9.746], [1.173, 10.351, 11.684], [0.432, 3.938, 11.475], [10.083, 8.126, 11.311], [9.948, 10.167, 5.99], [8.339, 5.241, 7.326], [8.464, 3.611, 5.308], [7.48, 1.624, 8.945], [8.745, 9.054, 11.549], [0.84, 8.805, 12.085], [3.114, 1.96, 14.641], [4.161, 2.634, 6.492], [5.199, 0.071, 7.641], [8.218, 5.172, 5.707], [0.951, 0.298, 5.988], [2.693, 2.35, 5.821], [10.4, 7.28, 5.708], [2.547, 5.174, 7.251], [3.906, 0.121, 8.62], [10.391, 8.378, 9.727], [8.208, 7.57, 8.608], [5.4, 6.366, 7.174], [3.919, 6.022, 5.124], [6.625, 0.3, 8.349], [1.715, 1.569, 8.15], [2.624, 2.046, 10.389], [4.995, 1.237, 6.515], [9.597, 8.398, 8.338], [3.162, 4.442, 8.579], [3.12, 7.67, 7.052], [1.366, 6.71, 5.306], [6.841, 3.926, 11.232], [6.112, 3.205, 20.869], [2.626, 10.133, 24.587], [2.627, 6.635, 24.592], [3.655, 6.772, 20.6], [4.621, 4.925, 20.485], [2.624, 3.132, 24.588], [7.514, 10.036, 19.271], [3.566, 8.658, 18.621], [2.043, 3.174, 19.227], [0.935, 6.518, 20.8], [3.586, 3.158, 20.696], [6.171, 6.488, 20.829], [5.994, 1.523, 18.834], [5.031, 4.885, 22.578], [6.087, 8.336, 18.948], [10.281, 4.891, 22.577], [3.777, 8.384, 24.163], [6.167, 10.162, 20.842], [0.924, 10.154, 20.942], [10.284, 8.383, 22.578], [6.477, 4.818, 15.964], [3.774, 1.383, 24.16], [7.552, 1.386, 22.775], [7.469, 3.034, 19.292], [1.191, 10.133, 23.058], [6.442, 6.635, 23.062], [4.703, 8.51, 20.452], [7.531, 6.702, 19.315], [10.278, 1.39, 22.575], [2.306, 4.885, 22.773], [10.317, 10.137, 24.526], [10.315, 3.137, 24.528], [6.929, 10.057, 17.207], [10.319, 6.635, 24.534], [8.646, 8.352, 19.008], [8.116, 6.738, 14.312], [10.129, 8.372, 20.468], [9.955, 4.859, 20.502], [7.556, 4.886, 22.772], [10.107, 7.621, 15.935], [9.612, 4.914, 15.907], [9.534, 9.968, 17.099], [5.027, 1.384, 22.578], [7.878, 6.634, 24.591], [5.068, 10.136, 24.536], [4.574, 10.814, 16.636], [4.688, 1.454, 20.41], [9.023, 1.385, 24.16], [3.614, 10.222, 20.647], [5.068, 6.632, 24.531], [9.027, 8.384, 24.162], [2.311, 8.384, 22.772], [3.774, 4.882, 24.162], [7.875, 3.137, 24.589], [7.558, 8.383, 22.774], [6.438, 3.136, 23.062], [7.877, 10.133, 24.588], [9.997, 1.307, 20.532], [8.907, 6.641, 20.773], [6.439, 10.134, 23.063], [0.92, 3.2, 20.949], [8.891, 3.104, 20.754], [1.188, 3.135, 23.059], [4.848, 6.571, 17.207], [9.025, 4.885, 24.161], [2.302, 1.384, 22.771], [6.425, 1.378, 16.664], [1.19, 6.636, 23.062], [8.924, 10.041, 20.793], [3.084, 1.713, 16.555], [5.033, 8.39, 22.581], [5.065, 3.134, 24.53], [1.834, 6.64, 14.212], [1.74, 10.556, 16.651], [8.52, 1.281, 19.107], [0.733, 1.435, 18.984], [3.233, 4.91, 18.865], [10.124, 1.813, 15.775], [8.866, 6.508, 15.792], [1.923, 6.682, 16.951], [10.573, 10.654, 15.988], [2.858, 6.668, 15.523], [10.416, 9.889, 14.511], [7.726, 6.786, 17.087], [2.214, 6.82, 19.17], [5.884, 4.691, 18.674], [2.075, 10.205, 19.228], [4.688, 3.103, 16.823], [3.279, 1.514, 18.748], [6.521, 1.482, 14.689], [4.758, 1.248, 12.687], [5.177, 4.868, 16.986], [10.107, 3.423, 17.186], [10.928, 4.485, 18.75], [8.393, 4.882, 19.014], [0.987, 8.457, 18.998], [3.831, 8.101, 15.441], [7.833, 2.797, 17.227], [5.02, 8.943, 17.216], [3.747, 5.121, 15.508]]}, "run_times": ["melt and quench of 2 cells with the learned potential PET-MAD, 64 runs (172 atoms): 2,296 to 7,483 s each on 4 vCPUs (AMD EPYC, Intel Xeon).", "r²SCAN relaxation, 128 runs (172 atoms): 174 to 1,281 s each on 16 vCPUs (AMD EPYC, Intel Xeon).", "HSE06 single point, 4 runs (172 atoms): 741 to 2,002 s each on 16 vCPUs (AMD EPYC, Intel Xeon)."]}